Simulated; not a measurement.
{"formula": "BaAu2Al2", "space_group": "I4/mmm", "property": "plasma frequency and Fermi velocity", "method": {"name": "r²SCAN", "program": "The DFT code and BoltzTraP2 26.3.1", "known_error": "In our tests on 28 metals, its plasma frequencies missed the measured ones by 13% in the median and were mostly too high, most of all in the magnets Fe and FeSn, at 1.7 and 2.6 times the measured."}, "notes": ["BoltzTraP2 interpolated the bands from 161 irreducible k-points. The sums over the Fermi surface are at 300 K, without spin–orbit coupling. The plasma frequency is Drude's, unscreened. All electrons are taken to have one mean free path λ, which isn't calculated. Correlations that make electrons heavier are left out."], "caution": "The crystal's structure or ground state is in some doubt; see the notes after the results.", "values": {"plasma_frequency_eV": 5.08, "rms_fermi_velocity_1e5_m_per_s": 6.64, "resistivity_times_mean_free_path_1e-16_ohm_m2": 13.7, "lowest_plasma_frequency_eV": 3.47, "highest_plasma_frequency_eV": 5.72, "resistivity_times_mean_free_path_along_best_axis_1e-16_ohm_m2": 10.9, "resistivity_times_mean_free_path_along_worst_axis_1e-16_ohm_m2": 28.2}, "structure": {"cell": {"a": 4.455, "c": 11.82}, "sites": [["Ba", "2a", 0, 0, 0], ["Au", "4e", 0, 0, 0.3618], ["Al", "4d", 0, 0.5, 0.25]], "relaxed_in": "r²SCAN", "starting_structure": "a calculated one from the Open Quantum Materials Database"}, "ground_state": {"method": "r²SCAN", "program": "dft", "energy_above_hull_meV_per_atom": 24, "magnetic_order": "none"}, "notes_on_the_results": {"notes": ["The plasma frequency is 5.72 eV in the ab plane and 3.47 along c, with a root mean square of 5.08. On their own k-mesh, these sums have 0.53 states per eV and atom at the Fermi level.", "The resistivity times λ is 10.9 × 10⁻¹⁶ Ω m² in the ab plane and 28.2 along c, with a harmonic mean of 13.7.", "The remaining notes are on the crystal's structure and ground state.", "The crystal lies 24 meV per atom above another structure of this formula, one built by analogy with a form of BaPt₂Ga₂, in space group C2/c."]}, "run_times": {"this_property": ["r²SCAN single point with band energies, 3 runs (5 atoms, 400 k-points): from 22 s (bands at 87 k-points) to 30 s (bands at 161 k-points) on 4 vCPUs (Intel Xeon), summing to 79 s.", "BoltzTraP2, band interpolation and Boltzmann transport, 2 runs (5 atoms, 5 bands): 11 s (161 irreducible k-points) and 12 s (87 irreducible k-points) on 4 vCPUs (Intel Xeon).", "Together these used 6.8 vCPU-minutes."]}}